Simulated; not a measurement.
{"formula": "Cu2OF2", "space_group": "Fddd", "property": "magnetic ground state among collinear orders", "method": {"name": "r²SCAN", "program": "dft", "known_error": "On insulators without a U in our tests, it told rightly whether a magnet has a net moment or is an antiferromagnet in 124 of 135, missed measured ordered moments by 0.4 μB on average, and gave an order to 9 of 22 that really have none. Its competing phases and elements may have used any of our builds. Put on one zero, their energies agreed within 0.13 meV per atom in nine of ten, but about one magnetic run in fifty ended in another state."}, "notes": ["The moments are spins alone, and a site's is that within a sphere whose radius is about 0.4 of its atom's shortest bond."], "caution": "Some of these results are doubtful; see the notes after them.", "structure": {"origin_choice": 2, "cell": {"a": 6.073, "b": 9.506, "c": 10.117}, "sites": [["Cu", "16c", 0, 0, 0], ["O", "8a", 0.125, 0.125, 0.125], ["F", "16g", 0.125, 0.125, 0.3802]], "relaxed_in": "r²SCAN", "starting_structure": "a calculated one from the Materials Project"}, "values": {"magnetic_order": "antiferromagnetic", "kind_of_order_is_decided_in_this_method": true, "net_moment_μB_per_formula_unit": 0.0, "site_moments_μB": {"Cu": [0.67, -0.67], "F": [0.13, -0.13, 0.0]}, "list_of_orders": [{"order": "the ground state's order (spins opposed in half of the Cu–Cu pairs at 2.82 Å, half at 2.96 Å and all at 3.45 Å)", "energy_meV_per_magnetic_atom": -17.4}, {"order": "spins opposed in half of the Cu–Cu pairs at 2.82 Å, none at 2.96 Å and half at 3.45 Å", "energy_meV_per_magnetic_atom": -11.3}, {"order": "spins opposed in all of the Cu–Cu pairs at 2.82 Å, none at 2.96 Å and all at 3.45 Å", "energy_meV_per_magnetic_atom": -9.8}, {"order": "spins opposed in none of the Cu–Cu pairs at 2.82 Å, all at 2.96 Å and all at 3.45 Å", "energy_meV_per_magnetic_atom": -7.3}, {"order": "parallel spins", "energy_meV_per_magnetic_atom": 0}]}, "ground_state": {"method": "r²SCAN", "program": "dft", "energy_above_hull_meV_per_atom": 70}, "notes_on_the_results": {"notes": ["By their coarse meshes of k-points, the list's energies can be several meV off.", "The crystal lies 70 meV per atom above another structure of this formula, one from our own calculations in space group C2/c.", "Spins are opposed in half of the Cu–Cu pairs at 2.82 Å and in half at 2.95 Å. The spins form (102) layers 1.0 Å apart, two up and two down.", "This is the lowest state found from 17 collinear starts. The list's distances and energies, per Cu, are from rougher runs with fewer k-points, on the structure relaxed from parallel spins. With the two compared states relaxed and with the full k-points, this state lies 18.5 meV per Cu below parallel spins. The list leaves out further states, from −4.7 up.", "Without a U, the gap in r²SCAN of a compound with moments on an open d shell can be several times too narrow."]}}